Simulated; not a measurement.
{"formula": "Ce2CoIn8", "space_group": "P4/mmm", "property": "a calculation that gave no result", "of": {"calculation": "a slab", "settings": {"faces": 3, "most_electrons": 2100, "hybrid_electrons": 1200, "states": true, "thickness": 12, "hybrid": false}, "face": "(1 1 1)", "cut": "2 of 2"}, "method": {"name": "a slab, for the crystal as relaxed in r²SCAN", "program": "dft"}, "notes": ["The remaining notes are on the crystal's structure and ground state.", "r²SCAN leaves the 4f electron of trivalent Ce at the Fermi level, which can make an insulator a metal. A partly filled 4f shell has several states in r²SCAN, and a calculation can end in one that is up to 0.1 eV per atom above the lowest.", "r²SCAN can give a metal moments that are too large, or that the real one lacks, and can choose the wrong order."], "caution": "Some of these results are doubtful; see the notes after them.", "structure": {"cell": {"a": 4.657, "c": 12.237}, "sites": [["Ce", "2g", 0, 0, 0.3044], ["Co", "1a", 0, 0, 0], ["In", "2e", 0, 0.5, 0.5], ["In", "2h", 0.5, 0.5, 0.3064], ["In", "4i", 0, 0.5, 0.1174]], "relaxed_in": "r²SCAN", "starting_structure": "a measured one from the Crystallography Open Database"}, "ground_state": {"method": "r²SCAN", "program": "dft", "energy_above_hull_meV_per_atom": 0, "magnetic_order": "antiferromagnetic"}, "notes_on_the_results": {"notes": ["Those differ slightly, which adds to the error of any difference between the runs, and can by itself fail a check.", "The slab of (1 1 1) gave no values. A run needed more time or memory than it was given."]}, "run_times": {"this_calculation": ["The learned potential PET-OMat, first guess at the structure, which DFT may not use (22 atoms): 10 s on 4 vCPUs (AMD EPYC).", "The learned potential PET-OMat, screening and relaxations of candidate slabs, 3 runs (at most 96 atoms): from 34 s (1 face) to 3.2 min (9 faces) on 16 vCPUs, summing to 5.7 min.", "r²SCAN relaxation in a fixed cell, unfinished, 2 runs (88 atoms, 12 k-points, spin-polarised, cell with vacuum): 5.0 h each on 32 vCPUs (AMD EPYC).", "r²SCAN relaxation in a fixed cell, with its SCF unconverged (88 atoms, 12 k-points, spin-polarised, cell with vacuum): 47 min on 32 vCPUs (Intel Xeon).", "r²SCAN relaxation in a fixed cell, with its SCF unconverged (44 atoms, 18 k-points, spin-polarised, cell with vacuum): 45 min on 16 vCPUs (AMD EPYC).", "r²SCAN relaxation in a fixed cell, out of memory (88 atoms, 12 k-points, spin-polarised, cell with vacuum): 5 s on 32 vCPUs (AMD EPYC).", "r²SCAN relaxation in a fixed cell, 3 runs (spin-polarised, cell with vacuum): from 11 min (22 atoms, 36 k-points, 4 steps) to 2.6 h (66 atoms, 12 k-points, 5 steps) on 16 vCPUs (AMD EPYC), summing to 3.8 h.", "r²SCAN relaxation in a fixed cell (44 atoms, 18 k-points, spin-polarised, cell with vacuum, 6 steps): 2.7 h on 32 vCPUs (AMD EPYC).", "r²SCAN single point, 2 runs (spin-polarised, cell with vacuum): 7.0 min (22 atoms, 81 k-points) and 55 min (44 atoms, 45 k-points) on 16 vCPUs (AMD EPYC).", "r²SCAN single point, 2 runs (spin-polarised): 47 s (22 atoms, 486 k-points) and 1.9 min (44 atoms, 270 k-points) on 16 vCPUs.", "r²SCAN single point, with its SCF unconverged, 2 runs (66 atoms, 30 k-points, spin-polarised, cell with vacuum): 78 min to 1.7 h each on 32 vCPUs (AMD EPYC).", "r²SCAN single point, out of memory (66 atoms, 30 k-points, spin-polarised, cell with vacuum): 5 s on 32 vCPUs (AMD EPYC).", "Together these used 621 vCPU-hours."]}}